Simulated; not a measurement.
{"formula": "NaCeSe2", "space_group": "R-3m", "property": "phonon spectrum", "method": {"name": "harmonic phonons by finite displacements in r²SCAN+rVV10", "program": "The DFT code for the forces and phonopy 4.13 for the interpolation, with our own scripts for the force constants and sums", "known_error": "In our tests of r²SCAN on magnetic insulators, mostly with a U, the highest optical frequency at Γ, without any longitudinal shift, was typically 1% from the measured one and at worst 35% (17 crystals), and the entropy, which lacks the spins' part, up to 22% too low (4)."}, "notes": ["The force constants are from frozen waves at 4 distinct wavevectors, on a superlattice that is at least 8 Å across.", "The LO–TO splitting is from Born charges and ε∞ found by perturbation theory with PBEsol+U, on the crystal as relaxed in PBEsol+U, with a U of 4 eV on Ce, so the longitudinal modes and the highest frequency are less sure than the rest.", "The optical frequencies at Γ are without the shift of the longitudinal modes.", "On a superlattice under 10 Å across the displacements may be off by 5% or more, since it has few of the long waves on which they rest.", "The sums over the modes are given whether or not the crystal survives to each temperature, and leave out anharmonicity, thermal expansion and the spins' part.", "An instability between the calculated wavevectors could be missed, as could a weak one to a uniform strain.", "The Debye temperature is that of a Debye spectrum with the same mean frequency, and can lie far from the usual one, which rests on the sound waves.", "The dispersion's lines are in the reciprocal axes of the conventional cell, and run from Γ up to the wave that doubles the primitive cell. A point with * is interpolated, which is least sure for the lowest branches, and can make a real mode imaginary. At ζ = 0 the longitudinal modes have their shift for that direction. On a superlattice under 10 Å across, a low mode with * can be off by half or more, as one was in our test of HfVGe.", "Wavevectors q are in the reciprocal axes of the conventional cell.", "The remaining notes are on the crystal's structure and ground state.", "r²SCAN leaves the 4f electron of trivalent Ce at the Fermi level, which can make an insulator a metal. A partly filled 4f shell has several states in r²SCAN, and a calculation can end in one that is up to 0.1 eV per atom above the lowest.", "r²SCAN+rVV10 can choose the wrong magnetic order, or give one to a crystal that really has none."], "caution": "The crystal's structure or ground state is in some doubt; see the notes after the results.", "structure": {"cell": {"a": 4.301, "c": 20.525}, "sites": [["Na", "3a", 0, 0, 0], ["Ce", "3b", 0, 0, 0.5], ["Se", "6c", 0, 0, 0.2467]], "relaxed_in": "r²SCAN+rVV10", "starting_structure": "a calculated one from the Materials Project"}, "values": {"has_imaginary_modes": false, "highest_frequency_cm-1": 214, "optical_frequencies_at_gamma_cm-1": [114, 114, 123, 123, 141, 141, 148, 153, 185], "highest_longitudinal_frequency_at_gamma_cm-1": 214, "frequencies_at_zone_boundary_cm-1": {"q = (0, 0, 3/2)": [36, 36, 57, 97, 97, 129, 132, 132, 142, 142, 199, 205], "q = (0, 1/2, 1)": [58, 71, 100, 116, 121, 121, 130, 144, 147, 154, 159, 190], "q = (1/2, 0, 1/2)": [69, 73, 104, 106, 132, 133, 138, 141, 143, 146, 167, 173]}, "dispersion_cm-1": {"(ζ, 0, 0)": {"ζ = 0": [0, 0, 0, 114, 117, 123, 123, 141, 148, 153, 185, 214], "ζ = 3/8*": [65, 71, 103, 103, 123, 134, 135, 138, 140, 152, 159, 191], "ζ = 3/4*": [48, 60, 83, 111, 117, 118, 140, 148, 153, 156, 170, 183], "ζ = 9/8*": [42, 44, 58, 97, 109, 129, 132, 136, 142, 151, 187, 203], "ζ = 3/2": [58, 71, 100, 116, 121, 121, 130, 144, 147, 154, 159, 190]}, "(ζ, ζ, 0)": {"ζ = 0": [0, 0, 0, 114, 117, 123, 123, 141, 148, 153, 185, 214], "ζ = 1/6*": [54, 71, 92, 106, 110, 131, 132, 137, 149, 153, 162, 197], "ζ = 1/4*": [65, 91, 96, 114, 120, 123, 137, 138, 151, 154, 161, 176], "ζ = 1/3*": [62, 96, 96, 118, 128, 129, 135, 145, 146, 152, 159, 166], "ζ = 1/2": [58, 71, 100, 116, 121, 121, 130, 144, 147, 154, 159, 190]}, "(0, 0, ζ)": {"ζ = 0": [0, 0, 0, 114, 114, 123, 123, 141, 141, 153, 185, 208], "ζ = 3/8*": [13, 13, 20, 111, 111, 125, 125, 142, 142, 149, 187, 207], "ζ = 3/4*": [24, 24, 38, 104, 104, 129, 129, 141, 142, 142, 192, 207], "ζ = 9/8*": [33, 33, 51, 99, 99, 131, 131, 133, 142, 142, 197, 206], "ζ = 3/2": [36, 36, 57, 97, 97, 129, 132, 132, 142, 142, 199, 205]}}, "density_of_states": {"bin_width_cm-1": 20, "percent_of_modes": [0, 1, 6, 8, 9, 13, 21, 28, 7, 5, 1]}, "mean_frequency_cm-1": 125, "mean_frequency_by_element_cm-1": {"Na": 139, "Ce": 112, "Se": 125}, "debye_temperature_of_the_mean_frequency_K": 240, "widest_gap_cm-1": 0, "zero_point_energy_meV_per_atom": 23.2, "vibrational_free_energy_meV_per_atom": {"50 K": 22, "100 K": 17, "200 K": -7, "298 K": -42, "600 K": -195, "1000 K": -459}, "vibrational_entropy_J_per_K_mol_atoms": {"50 K": 4.8, "100 K": 15.1, "200 K": 30.0, "298 K": 39.4, "600 K": 56.6, "1000 K": 69.3}, "isochoric_heat_capacity_J_per_K_mol_atoms": {"50 K": 10.0, "100 K": 19.0, "200 K": 23.2, "298 K": 24.1, "600 K": 24.7, "1000 K": 24.9}, "isochoric_specific_heat_at_298_K_J_per_g_K": 0.301, "mean_on_site_force_constant_N_per_m": {"Na": 27, "Ce": 122, "Se": 78}, "rms_displacement_along_one_axis_at_298_K_Å": {"Na": 0.142, "Ce": 0.092, "Se": 0.098}, "rms_displacement_along_one_axis_at_0_K_Å": {"Na": 0.075, "Ce": 0.037, "Se": 0.044}, "rms_displacement_by_axis_at_298_K_Å": {"Na": {"c": 0.132, "perpendicular to c": 0.147}, "Ce": {"c": 0.108, "perpendicular to c": 0.083}, "Se": {"c": 0.102, "perpendicular to c": 0.095}}}, "ground_state": {"method": "r²SCAN+rVV10", "program": "dft", "energy_above_hull_meV_per_atom": 0, "magnetic_order": "ferromagnetic", "kind_of_order_is_decided_in_this_method": false}, "notes_on_the_results": {"notes": ["The zone's boundary is listed only where a wave doubles the cell. The softest mode there has 54% of its kinetic energy on Ce and 46% on Se, and moves the atoms mostly perpendicular to c. Ce moves furthest.", "The spectrum has no gap wider than 6 cm⁻¹.", "The forces are those of its calculated ferromagnetic order at 0 K.", "The remaining notes are on the crystal's structure and ground state.", "The magnetic order is undecided, since the lowest states are too close to rank with confidence.", "The gap depends on the order: in r²SCAN+rVV10 and on the same k-points, another state, with opposed spins and no net moment, has a gap that is 0.09 eV wider.", "Beside the open 4f shell of trivalent Ce, the gap in r²SCAN+rVV10 usually opens at the 4f levels, and one of this size was typically a third of HSE06's in our tests."]}, "run_times": {"this_property": ["r²SCAN+rVV10 single point (4 atoms, 512 k-points, spin-polarised): 1.7 min on 4 vCPUs (AMD EPYC).", "r²SCAN+rVV10 single point, 18 runs (spin-polarised): from 2.2 min (4 atoms, 512 k-points) to 7.0 min (8 atoms, 256 k-points) on 16 vCPUs (AMD EPYC), summing to 77 min.", "PBEsol+U single point, 9 runs (4 atoms, spin-polarised): from 3 s (49 k-points, light settings) to 97 s (108 k-points) on 4 vCPUs, summing to 5.9 min.", "PBEsol+U search for the lowest filling of the orbitals, 2 runs (4 atoms, 25 k-points, spin-polarised, light settings): 2 to 36 s each on 4 vCPUs (AMD EPYC).", "PBEsol+U relaxation (4 atoms, 108 k-points, spin-polarised, 4 steps): 15 s on 4 vCPUs (AMD EPYC).", "PBEsol+U single point with band energies, 2 runs (4 atoms, 392 k-points, spin-polarised): 16 s (bands at 69 k-points) and 19 s (bands at 30 k-points) on 4 vCPUs (AMD EPYC).", "PBEsol+U DFPT permittivity and Born charges with their ground state (4 atoms, 196 k-points, 256-point k-mesh for the field's response in a reduced basis, 1,944-point k-mesh for the sum of the electric susceptibility, spin-polarised): 7.1 min on 4 vCPUs (AMD EPYC).", "phonopy, phonon spectrum and thermal properties from given force constants (4 atoms): 2 s on 4 vCPUs (AMD EPYC).", "phonopy, phonon density of states from given force constants (4 atoms): 2 s on 4 vCPUs (AMD EPYC).", "phonopy, phonon dispersion from given force constants (4 atoms): 1 s on 4 vCPUs (AMD EPYC).", "Together these used 22 vCPU-hours."]}}